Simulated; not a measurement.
{"formula": "La3AgSnS7", "space_group": "P6_3", "property": "electric field gradients and quadrupole couplings", "method": {"name": "r²SCAN", "program": "dft", "known_error": "In our tests on 74 crystals, 83 quadrupole couplings of various elements lay typically 10% from the measured ones, and within 25% four times in five, though small ones can be far off."}, "notes": ["The gradients are for atoms at rest. Vzz is the tensor's principal value of largest size. A coupling is the size of eQVzz/h, for the isotope's tabulated quadrupole moment Q (Stone, IAEA, INDC(NDS)-0833, 2021). A site's number counts its element's sites in the structure's order.", "Spin–orbit coupling is left out, which can move the gradients at and beside Sn. In our tests it moved some heavy elements' by next to nothing, and Bi's in Bi₂Se₃ by over half.", "The remaining notes are on the crystal's structure and ground state.", "r²SCAN puts Cu's and Ag's filled d levels too high, so such a compound's gap is typically 0.6 to 1.1 eV too narrow, and can close."], "caution": "Some of these results are doubtful; see the notes after them.", "values": {"sites": {"Ag": {"Vzz_1e21_V_per_m2": 16.3, "asymmetry": 0.0}, "La": {"Vzz_1e21_V_per_m2": -6.62, "asymmetry": 0.98, "isotope": "139La", "quadrupole_coupling_size_MHz": 33.0, "highest_NQR_line_MHz": 6.33}, "Sn": {"Vzz_1e21_V_per_m2": -4.08, "asymmetry": 0.0}, "S1": {"Vzz_1e21_V_per_m2": 13.0, "asymmetry": 0.0, "isotope": "33S", "quadrupole_coupling_size_MHz": 21.9, "highest_NQR_line_MHz": 10.9}, "S2": {"Vzz_1e21_V_per_m2": 12.7, "asymmetry": 0.08, "isotope": "33S", "quadrupole_coupling_size_MHz": 21.3, "highest_NQR_line_MHz": 10.7}, "S3": {"Vzz_1e21_V_per_m2": 4.3, "asymmetry": 0.59, "isotope": "33S", "quadrupole_coupling_size_MHz": 7.22, "highest_NQR_line_MHz": 3.81}}}, "structure": {"cell": {"a": 10.486, "c": 6.049}, "sites": [["Ag", "2a", 0, 0, 0], ["La", "6c", 0.1311, 0.359, 0.0654], ["Sn", "2b", "1/3", "2/3", 0.6435], ["S", "2b", "1/3", "2/3", 0.2541], ["S", "6c", 0.0953, 0.5788, 0.8108], ["S", "6c", 0.1003, 0.2664, 0.5392]], "relaxed_in": "r²SCAN", "starting_structure": "a calculated one from the Materials Project"}, "ground_state": {"method": "r²SCAN", "program": "dft", "energy_above_hull_meV_per_atom": 0, "magnetic_order": "none"}, "notes_on_the_results": {"notes": ["Where the asymmetry is near 1, Vzz's sign and axis say little."]}, "run_times": {"this_property": ["r²SCAN single point with electric field gradients (24 atoms, 96 k-points): 15 s on 16 vCPUs (AMD EPYC)."]}}